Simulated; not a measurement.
{"formula": "GdMnO3", "space_group": "P2_12_12_1", "property": "sound speeds, the Debye temperature, and rough estimates of the thermal conductivity", "method": {"name": "Christoffel's equation for sound, starting from the crystal as relaxed in BLYP", "program": "dft", "run_in": "BLYP", "by_quantity": ["Debye temperature, longitudinal speed of sound, transverse speed of sound: BLYP, from the elastic constants"], "in_general": "The elastic constants, from strained cells in the ground state's own method, give the speeds and the Debye temperature. Cahill's model gives the conductivity of a glass, and Slack's formula a rough one for the crystal, with no scattering calculated and the anharmonicity guessed from Poisson's ratio. In our test on 51 measured crystals, with r²SCAN's elastic constants, Slack's was typically off by a factor of 2.6, either way. The ground state's own program gives the stresses. Our own scripts fit the elastic constants to them, and apply the published formulas."}, "values": {"longitudinal_sound_speed_of_a_polycrystal_in_km/s": 5.01, "shear_sound_speed_of_a_polycrystal_in_km/s": 2.82, "Debye_mean_of_the_sound_speeds_in_km/s": 3.07, "highest_sound_speed_in_any_direction_in_km/s": 6.12, "lowest_sound_speed_in_any_direction_in_km/s": 1.97, "acoustic_impedance_of_a_polycrystal_in_MRayl": 35.1, "Debye_temperature_from_the_elastic_constants_in_K": 396, "least_lattice_thermal_conductivity_at_300_K_by_Cahill's_model_in_W/(m_K)": 0.99, "lattice_thermal_conductivity_at_300_K_by_Slack's_formula_in_W/(m_K)": 4.2}, "structure": {"cell": {"a": 5.411, "b": 6.113, "c": 7.454}, "sites": [["Gd", "4a", 0.2349, 0.0893, 0.2602], ["Mn", "4a", 0.2436, 0.5154, 0.4949], ["O", "4a", 0.0421, 0.8421, 0.0536], ["O", "4a", 0.0462, 0.8325, 0.4506], ["O", "4a", 0.1409, 0.5358, 0.7487]], "relaxed_in": "BLYP", "starting_structure": "a measured one from the Crystallography Open Database"}, "notes_on_the_results": {"notes": ["Sound, from the elastic constants by the DFT code's BLYP: in a polycrystal 5.01 km/s lengthwise and 2.82 in shear, from a bulk modulus of 102 GPa, a shear modulus of 55.7 GPa and a density of 7.01 g/cm³. Its acoustic impedance is 35.1 MRayl.", "The three waves' speeds in km/s are 5.43, 3.30 and 2.63 along a; 3.71, 3.26 and 2.63 along b; 6.12, 3.30 and 3.26 along c. Over all directions they range from 1.97 to 6.12.", "Debye temperature: 396 K, from a mean speed of 3.07 km/s, which is over the single crystal's directions and weights the slowest waves most.", "Cahill's model gives 0.99 W/(m K) at 300 K for the conductivity that its lattice would have as a glass, which is roughly the least that it could have.", "Slack's formula gives 4.2 W/(m K) at 300 K, for 20 atoms in the primitive cell and a Grüneisen parameter of 1.59, which is only guessed from Poisson's ratio, 0.27. No scattering of phonons was calculated."]}, "run_times": {"this_calculation": ["BLYP relaxation in a fixed cell for the elastic constants, 9 runs (40 atoms, 120 k-points, spin-polarised): from 1.9 min (1 step) to 8.1 min (5 steps) on 16 vCPUs, summing to 57 min.", "BLYP single point for the elastic constants (40 atoms, 120 k-points, spin-polarised): 39 s on 16 vCPUs (AMD EPYC).", "Together these used 15 vCPU-hours."]}}